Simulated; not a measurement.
{"formula": "Sc2TiZnC", "space_group": "P4/mmm", "property": "magnetic ordering temperature, exchange couplings and magnons", "method": {"name": "r²SCAN linear response, with a classical Monte Carlo", "program": "The DFT code and UppASD 6.0.2"}, "notes": ["The spins are turned slightly, with all the electrons free to relax, and the energy is mapped on E = −Σ J e·e over pairs of unit vectors, so a positive J favours parallel spins.", "The model leaves out anisotropy, which can hold a collinear order against a small gain.", "The Curie–Weiss temperature is much rougher than an ordering temperature, and can have the wrong sign where couplings compete.", "A coupling's neighbours are the number of such pairs that an atom of its first site has, on average."], "caution": "Some of these results are doubtful; see the notes after them.", "values": {"neel_temperature_K": null, "mean_field_temperature_K": null, "curie_weiss_temperature_K": 26, "model_keeps_the_order": false, "magnon_bandwidth_meV": null, "mean_spins_with_what_they_induce_μB": {"Ti": 0.49}, "chief_couplings": [{"pair": "Ti–Ti", "distance_Å": 4.18, "neighbours": 2, "spins": "parallel", "J_meV": 10.8}, {"pair": "Ti–Ti", "distance_Å": 4.47, "neighbours": 4, "spins": "opposed", "J_meV": -1.5}, {"pair": "Ti–Ti", "distance_Å": 6.13, "neighbours": 8, "spins": "opposed", "J_meV": -0.7}, {"pair": "Ti–Ti", "distance_Å": 6.33, "neighbours": 4, "spins": "parallel", "J_meV": -2.4}, {"pair": "Ti–Ti", "distance_Å": 8.37, "neighbours": 2, "spins": "parallel", "J_meV": 2.4}, {"pair": "Ti–Ti", "distance_Å": 10.0, "neighbours": 8, "spins": "opposed", "J_meV": -0.28}]}, "structure": {"cell": {"a": 4.474, "c": 4.185}, "sites": [["Sc", "2e", 0, 0.5, 0.5], ["Ti", "1a", 0, 0, 0], ["Zn", "1c", 0.5, 0.5, 0], ["C", "1b", 0, 0, 0.5]], "relaxed_in": "r²SCAN", "starting_structure": "a calculated one from the Alexandria database"}, "ground_state": {"method": "r²SCAN", "program": "dft", "energy_above_hull_meV_per_atom": 81, "magnetic_order": "antiferromagnetic"}, "notes_on_the_results": {"notes": ["In this calculation it is a metal.", "All of one atom's couplings add up to: Ti +31.5 meV. In such a sum each counts as positive where it favours this order. The model fades them out between 12 and 24 Å, and each sum is of the faded ones, though the chief couplings are given whole. In the model, parallel spins lie 12 meV per spin above this order, with the structure held.", "Cooled in UppASD, the model ends in another collinear order, 0.98 meV per spin below this order. That gain is 5.8% of the cooled state's energy. In that state the Ti–Ti pairs at 4.47 Å that are opposed in this order have a mean cosine of 0.00, and the Ti–Ti pairs at 6.33 Å that are parallel in this order have a mean cosine of −1.00.", "In a classical Monte Carlo (UppASD) the cooled state orders at 67 K, against 130 K in mean field. Since that state isn't the collinear order that was calculated, neither of its temperatures is given as a value. Couplings from small turns may not hold so far from the calculated order, so they suggest only that turning some spins would lower it. Moments this small change their size as they turn, which the model leaves out, so the temperatures may be wrong by a factor of two or more.", "The response is on a k-mesh of 512 points, with a smearing of 0.1 eV.", "A metal's distant couplings converge slowly. In our test on 142 metals of up to 16 atoms, by the force theorem, a k-mesh 1.5 times as fine, with the couplings faded out by 36 Å, changed the mean-field temperature by a median 1%. It changed those stiffnesses and magnon speeds that we would give as values by a median 3%, and one in ten by over 14%, and it reversed the order's stability against small turns in 9 of the metals.", "The remaining notes are on the crystal's structure and ground state.", "Only some starts reach its moments, and DFT often gives such a metal moments that the real one lacks, so this one's may not be real."]}, "run_times": {"this_property": ["r²SCAN single point (10 atoms, 90 k-points, spin-polarised, light settings): 13 s on 4 vCPUs (Intel Xeon).", "r²SCAN single point with exchange couplings (10 atoms, 512 k-points, spin-polarised): 13 min on 8 vCPUs (Intel Xeon).", "UppASD, classical Heisenberg Monte Carlo temperature scan with the model's ground state (2 spins and 698 couplings per cell, supercells of some thousands of spins): 6.0 min on 2 vCPUs (AMD EPYC).", "Together these used 1.9 vCPU-hours."]}}